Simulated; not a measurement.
{"formula": "Ti5Ga4", "space_group": "P6_3/mcm", "property": "electric field gradients and quadrupole couplings", "method": {"name": "r²SCAN", "program": "dft", "known_error": "In our tests on 74 crystals, none a known magnet or with a U, 83 quadrupole couplings lay typically 10% from the measured ones, but small ones can be far off, and in four salts with nearly degenerate d orbitals Fe's Mössbauer splittings were mostly 1.6 to 3 times too large."}, "notes": ["The gradients are for atoms at rest. Vzz is the tensor's principal value of largest size. A coupling is the size of eQVzz/h, for the isotope's tabulated quadrupole moment Q (Stone, IAEA, INDC(NDS)-0833, 2021). A site's number counts its element's sites in the structure's order.", "The gradients are those of the magnetic state, whose order, uneven filling of the orbitals or slight distortion can give a site a gradient or an asymmetry that the structure's symmetry forbids. Where it makes a site's atoms differ, the largest is given. An NQR line leaves out the hyperfine field of that order, which would split it.", "The remaining notes are on the crystal's structure and ground state.", "r²SCAN can give a metal moments that are too large, or that the real one lacks, and can choose the wrong order."], "caution": "Some of these results are doubtful; see the notes after them.", "structure": {"cell": {"a": 7.831, "c": 5.423}, "sites": [["Ti", "4d", "1/3", "2/3", 0], ["Ti", "6g", 0.2807, 0, 0.25], ["Ga", "2b", 0, 0, 0], ["Ga", "6g", 0.6196, 0, 0.25]], "relaxed_in": "r²SCAN", "starting_structure": "a measured one from the Crystallography Open Database"}, "values": {"sites": {"Ti1": {"Vzz_1e21_V_per_m2": -0.88, "asymmetry": 0.0, "isotope": "49Ti", "quadrupole_coupling_size_MHz": 5.26, "highest_NQR_line_MHz": 1.13}, "Ti2": {"Vzz_1e21_V_per_m2": -1.9, "asymmetry": 0.12, "isotope": "49Ti", "quadrupole_coupling_size_MHz": 11.4, "highest_NQR_line_MHz": 2.43}, "Ga1": {"Vzz_1e21_V_per_m2": 1.03, "asymmetry": 0.0, "Vzz_axis": "along c (towards a neighbouring Ga)", "isotope": "69Ga", "quadrupole_coupling_size_MHz": 4.26, "highest_NQR_line_MHz": 2.13}, "Ga2": {"Vzz_1e21_V_per_m2": -5.63, "asymmetry": 0.44, "Vzz_axis": "at right angles to c", "isotope": "69Ga", "quadrupole_coupling_size_MHz": 23.3, "highest_NQR_line_MHz": 12.0}}}, "ground_state": {"method": "r²SCAN", "program": "dft", "energy_above_hull_meV_per_atom": 18, "magnetic_order": "ferromagnetic", "kind_of_order_is_decided_in_this_method": false}, "notes_on_the_results": {"notes": ["By Löwdin's projections, Ga1's p orbital along the axis of Vzz holds 0.75 electrons, and the two across it 0.81 each on average; Ga2's p orbital along the axis of Vzz holds 1.01 electrons, and the two across it 0.83 each on average. These counts move charge from anions to cations, so they compare only between sites with like neighbours, and to about 0.03 electron. In our tests an imbalance of under 0.2 electron followed the gradient poorly.", "At Ti1 and Ti2, a coarser mesh of k-points may change the gradient by up to a quarter, or by 0.04 × 10²¹ V/m² where it is small.", "The remaining notes are on the crystal's structure and ground state.", "The magnetic order is undecided, since the lowest states are too close to rank with confidence."]}, "run_times": {"this_property": ["r²SCAN single point with electric field gradients, 2 runs (18 atoms, spin-polarised): 29 s (441 k-points) and 44 s (768 k-points) on 16 vCPUs (AMD EPYC).", "r²SCAN single point (18 atoms, 480 k-points, spin-polarised): 55 s on 16 vCPUs (AMD EPYC).", "Together these used 34 vCPU-minutes."]}}